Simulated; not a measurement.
{"formula": "Cu2CdGeSe4", "space_group": "I-42m", "property": "surface energy and band edges", "of": {"face": "(0 0 1)", "termination": "half a plane of Cu, with 2 Se at 1.27 Å beneath it as cut"}, "method": {"name": "r²SCAN on a slab, with HSE06 for the band edges that are marked so", "program": "dft", "known_error": "In our tests on ten faces, ionisation energies were on average 0.4 eV off in HSE06 and 0.8 in r²SCAN, and up to 1.1 and 1.7 too low (MgO), and seven faces' affinities 0.3 and 0.4 eV off on average, and up to 0.9 and 1.2; the surface energy is untested."}, "notes": ["The cut leaves half of one plane on each side, and a face that ends in a whole plane can have very different values.", "The cut breaks 12.0 Cu–Se (2.41 Å) bonds per nm², for the two new faces together.", "The slab is bare and stoichiometric. A learned potential (PET-OMat) chose its cut and starting positions, from which r²SCAN relaxed it, with its middle held. A reconstruction may have been missed.", "The remaining notes are on the crystal's structure and ground state.", "r²SCAN puts Cu's and Ag's filled d levels too high, so such a compound's gap is typically 0.6 to 1.1 eV too narrow, and can close."], "caution": "Some of these results are doubtful; see the notes after them.", "values": {"surface_energy_J_per_m2": 0.31, "ionisation_energy_eV": 4.83, "electron_affinity_eV": 4.68, "ionisation_energy_hse06_eV": 5.27, "electron_affinity_hse06_eV": 4.42, "gap_at_face_eV": 0.16, "tensile_surface_stress_averaged_over_directions_N_per_m": 0.1, "outer_atoms_move_out_from_slab_middle_A": {"Cu": -1.15}}, "structure": {"cell": {"a": 5.774, "c": 11.083}, "sites": [["Cu", "4d", 0, 0.5, 0.25], ["Cd", "2a", 0, 0, 0], ["Ge", "2b", 0, 0, 0.5], ["Se", "8i", 0.2306, 0.2306, 0.3647]], "relaxed_in": "r²SCAN", "starting_structure": "a calculated one from the Materials Project", "slab": {"atoms": 32, "thickness_A": 22.2, "surface_cell": {"a": 5.77, "b": 5.77, "gamma": 90.0}}}, "ground_state": {"method": "r²SCAN", "program": "dft", "energy_above_hull_meV_per_atom": 3, "magnetic_order": "none"}, "notes_on_the_results": {"notes": ["Relaxing moves Cu atoms by up to 1.1 Å, so the values are of a face that has rearranged, and may no longer end as it was cut.", "The remaining notes are on the crystal's structure and ground state.", "Learned potentials relaxed some other structures of this formula and put them higher, and DFT didn't calculate them, so one may still be lower."]}, "run_times": {"this_property": ["The learned potential PET-OMat, first guess at the structure, which DFT may not use (8 atoms): 9 s on 4 vCPUs (AMD EPYC).", "The learned potential PET-OMat, screening and relaxations of candidate slabs, 4 runs (at most 128 atoms): from 41 s (1 face) to 3.4 min (12 faces) on 16 vCPUs, summing to 6.0 min.", "r²SCAN relaxation in a fixed cell, 9 runs (cell with vacuum): from 60 s (24 atoms, 16 k-points, 4 steps) to 35 min (64 atoms, 12 k-points, 6 steps) on 16 vCPUs, summing to 1.7 h.", "r²SCAN single point, 9 runs: from 12 s (8 atoms, 175 k-points) to 9.3 min (8 atoms, 1,120 k-points) on 4 vCPUs (AMD EPYC), summing to 17 min.", "r²SCAN single point, 16 runs: from 45 s (16 atoms, 105 k-points) to 14 min (64 atoms, 15 k-points, cell with vacuum) on 16 vCPUs, summing to 63 min.", "r²SCAN single point (64 atoms, 48 k-points, cell with vacuum): 7.7 min on 32 vCPUs (AMD EPYC).", "r²SCAN single point with band energies, 3 runs (cell with vacuum): from 3.6 min (32 atoms, 25 k-points, bands at 28 k-points) to 22 min (64 atoms, 15 k-points, bands at 18 k-points) on 16 vCPUs, summing to 37 min.", "r²SCAN single point with band energies, 2 runs (8 atoms, bands at 1 k-point): 10 s (75 k-points) and 12 s (5×5×5 k-mesh) on 4 vCPUs (AMD EPYC).", "HSE06 single point with band energies, 2 runs (8 atoms, 75 k-points): 29 s (bands at 1 k-point) and 59 s (bands at 3 k-points) on 16 vCPUs (AMD EPYC).", "HSE06 single point, 3 runs: from 38 s (8 atoms, 75 k-points) to 16 min (24 atoms, 9 k-points, cell with vacuum) on 16 vCPUs, summing to 21 min.", "HSE06 single point, 2 runs (48 atoms, 6 k-points, cell with vacuum): 23 min to 2.7 h each on 32 vCPUs (AMD EPYC).", "Together these used 167 vCPU-hours.", "These runs were for 5 cuts of its faces together."]}}